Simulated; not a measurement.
{"formula": "Sr2Zn2O2SeS", "space_group": "P3m1", "property": "second-order optical susceptibility", "method": {"name": "r²SCAN perturbation theory to third order, for the electrons at low frequency with the ions held", "program": "The DFT code, with our own scripts for the figures over directions", "known_error": "In our tests on 17 crystals with gaps over 1.5 eV in r²SCAN, a main entry was typically 15% from the one measured with infrared light and at worst 3 times it, in NaNO₂, and small entries were far rougher."}, "notes": ["The response has local fields but no excitons, and keeps r²SCAN's own gap, which is about 2.5 eV on its k-mesh, though a mesh can miss the band edges.", "d is half of χ⁽²⁾, in Voigt's notation with x along a and z along c. Symmetry, and Kleinman's at low frequency, gives the entries that aren't listed, and all change sign in the inverted crystal.", "A powder's d is Kurtz and Perry's root mean square over orientations, which ignores phase matching. The largest d is a size, without its sign.", "Miller's ratio is the powder's d over the cube of the mean linear susceptibility.", "r²SCAN can make the gap of an oxide of Zn far too narrow and the electrons' response too large, as in our tests it made ZnO's d₃₃ three times what Zu et al. (arXiv:2304.14532) measured.", "The remaining notes are on the crystal's structure and ground state.", "The gap in r²SCAN is typically 20 to 30% too narrow, by our tests."], "structure": {"cell": {"a": 3.968, "c": 11.684}, "sites": [["Sr", "1a", 0, 0, 0], ["Sr", "1b", "1/3", "2/3", 0.4887], ["Zn", "1c", "2/3", "1/3", 0.2643], ["Zn", "1c", "2/3", "1/3", 0.7754], ["O", "1c", "2/3", "1/3", 0.4257], ["O", "1c", "2/3", "1/3", 0.9369], ["Se", "1a", 0, 0, 0.6931], ["S", "1b", "1/3", "2/3", 0.1945]], "relaxed_in": "r²SCAN", "starting_structure": "a calculated one from the Open Quantum Materials Database"}, "values": {"powder_d_pm_per_V": 2.22, "largest_d_with_pump_and_harmonic_polarised_alike_pm_per_V": 4.46, "light_polarised_for_that_d": "along c", "d_pm_per_V": {"d33": 4.46, "d22": 0.74, "d31": 0.62}, "refractive_indices_for_light_polarised": {"across c": 2.21, "along c": 2.004}, "miller_ratio_pm_per_V": 0.048}, "ground_state": {"method": "r²SCAN", "program": "dft", "energy_above_hull_meV_per_atom": 3, "magnetic_order": "none"}, "run_times": {"this_property": ["r²SCAN DFPT Raman tensors and χ⁽²⁾ with their ground state (8 atoms, 72 k-points, 400-point k-mesh for the density and further k-points of its own for the field's response): 2.4 min on 16 vCPUs (AMD EPYC)."]}}